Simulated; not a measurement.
{"formula": "SrBiS2F", "space_group": "P4/nmm", "property": "surface energy and band edges", "of": {"face": "(1 1 2)", "termination": "S (out of SrS), with Bi at 0.11 Å, half a plane of F at 0.73 Å, S at 1.05 Å, Sr (out of SrS) at 1.51 Å and SrS at 2.62 Å beneath it as cut"}, "method": {"name": "r²SCAN+rVV10 on a slab, with HSE06 for the band edges that are marked so", "program": "dft", "known_error": "In our tests on ten faces, ionisation energies were on average 0.4 eV off in HSE06 and 0.8 in r²SCAN, and up to 1.1 and 1.7 too low (MgO), and seven faces' affinities 0.3 and 0.4 eV off on average, and up to 0.9 and 1.2; the surface energy is untested."}, "notes": ["Layers, chains or molecules can stay where the learned potential left them, with forces under the limit, so the outer atoms' moves are unsure.", "The cut isn't flat, but goes round some atoms.", "The cut breaks 4.7 Bi–S (2.86 Å), 4.7 Sr–F (2.47 Å) and 4.7 Sr–S (3.10 Å) bonds per nm², besides 4.7 Bi–S (3.37 Å) contacts, for the two new faces together.", "The slab is bare and stoichiometric. A learned potential (PET-OMat) chose its cut and starting positions, from which r²SCAN+rVV10 relaxed it, with its middle held. A reconstruction may have been missed.", "The remaining notes are on the crystal's structure and ground state.", "The ground state's two gaps alone don't show whether spin–orbit coupling has inverted the bands.", "Without spin–orbit coupling, the gap in r²SCAN+rVV10 of a compound of Pb, Bi or Po can be far wider than the real one, as it is in PbTe and Bi₂Te₃.", "With spin–orbit coupling a gap in r²SCAN+rVV10 is usually too narrow, unless the bands are inverted, so it needn't be nearer the real one than the gap without."], "caution": "Some of these results are doubtful; see the notes after them.", "structure": {"origin_choice": 2, "cell": {"a": 4.03, "c": 13.905}, "sites": [["Sr", "2c", 0.25, 0.25, 0.1031], ["Bi", "2c", 0.25, 0.25, 0.6315], ["S", "2c", 0.25, 0.25, 0.3891], ["S", "2c", 0.25, 0.25, 0.81], ["F", "2a", 0.75, 0.25, 0]], "relaxed_in": "r²SCAN+rVV10", "starting_structure": "a measured one from the Crystallography Open Database", "slab": {"atoms": 60, "thickness_A": 15.8, "surface_cell": {"a": 5.7, "b": 15.03, "gamma": 90.0}}}, "values": {"surface_energy_J_per_m2": 0.6, "ionisation_energy_eV": 5.25, "electron_affinity_eV": 4.26, "ionisation_energy_hse06_eV": 5.4, "electron_affinity_hse06_eV": 4.18, "gap_at_face_eV": 1.0, "tensile_surface_stress_averaged_over_directions_N_per_m": 0.2, "outer_atoms_move_out_from_slab_middle_A": {"S": -0.17}}, "ground_state": {"method": "r²SCAN+rVV10", "program": "dft", "energy_above_hull_meV_per_atom": 0, "magnetic_order": "none"}, "notes_on_the_results": {"notes": ["The final run leaves forces of up to 0.26 eV/Å, so the slab isn't fully relaxed.", "The values leave out spin–orbit coupling, which takes the crystal's gap from 1.00 to 0.49 eV, and can move both band edges. If it inverts the bands, the real face may have states that cross the gap.", "Another cut of this face gives 0.57 J/m²."]}, "run_times": {"this_property": ["The learned potential PET-OMat, first guess at the structure, which DFT may not use (10 atoms): 11 s on 4 vCPUs (AMD EPYC).", "The learned potential PET-OMat, screening and relaxations of candidate slabs, 3 runs (at most 128 atoms): from 35 s (1 face) to 3.2 min (13 faces) on 16 vCPUs (Intel Xeon), summing to 4.7 min.", "r²SCAN+rVV10 relaxation in a fixed cell (10 atoms, 16 k-points, cell with vacuum, 5 steps): 13 s on 4 vCPUs (AMD EPYC).", "r²SCAN+rVV10 relaxation in a fixed cell, 7 runs (cell with vacuum): from 8 s (20 atoms, 16 k-points, 2 steps) to 57 s (60 atoms, 6 k-points, 6 steps) on 16 vCPUs (AMD EPYC), summing to 4.4 min.", "r²SCAN+rVV10 single point, 8 runs: from 6 s (10 atoms, 50 k-points) to 36 s (40 atoms, 3 k-points, cell with vacuum) on 4 vCPUs (AMD EPYC), summing to 1.8 min.", "r²SCAN+rVV10 single point, 8 runs (cell with vacuum): from 12 s (30 atoms, 10 k-points) to 40 s (60 atoms, 8 k-points) on 16 vCPUs (AMD EPYC), summing to 3.5 min.", "r²SCAN+rVV10 single point with band energies, 4 runs (cell with vacuum): from 9 s (20 atoms, 25 k-points, bands at 23 k-points) to 1.9 min (60 atoms, 8 k-points, bands at 22 k-points) on 16 vCPUs (AMD EPYC), summing to 4.1 min.", "r²SCAN+rVV10 single point with band energies, 2 runs (10 atoms, bands at 1 k-point): 6 s (36 k-points) and 9 s (98 k-points) on 4 vCPUs (AMD EPYC).", "HSE06 single point with band energies (10 atoms, 98 k-points, bands at 1 k-point): 17 s on 16 vCPUs (AMD EPYC).", "HSE06 single point, 4 runs (cell with vacuum): from 8 s (10 atoms, 9 k-points) to 80 s (40 atoms, 3 k-points) on 16 vCPUs (AMD EPYC), summing to 3.4 min.", "Together these used 5.6 vCPU-hours.", "These runs were for 4 cuts of its faces together."]}}